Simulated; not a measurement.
{"formula": "Y6Bi5Se", "space_group": "C2/m", "property": "relaxed structure and formation energy", "method": {"name": "r²SCAN+rVV10", "program": "our DFT code"}, "notes": ["A learned potential took the relaxation's first steps, and DFT finished it. No distortion of lower symmetry was looked for, except any that an order of spins or orbitals brings, so the crystal may be unstable against one.", "The values with spin–orbit coupling rest on a further run, with no atom moved. All the others leave it out. In our tests on six compounds, our DFT code and VASP differed by 0.01 eV per atom on average in the coupling's effect on the formation energy.", "The hull is built from a list of measured and predicted phases of these elements, in the same method. Most of those were relaxed by a learned potential and then loosely by DFT, which in a few left the potential's cell as it was.", "In our tests the cohesive energies of 22 transition metals missed by 0.4 eV per atom on average, and a compound carries its elements' errors in proportion.", "Without spin–orbit coupling, which lowers free atoms of Tl, Pb, Bi and Po, the cohesive energy is too high.", "The states at the Fermi level are averaged over about 0.1 eV.", "A label such as Y1 counts that element's sites, in the structure's order.", "The formation energy is relative to hcp Y (ferromagnetic in r²SCAN+rVV10, unlike the real metal; the moments lower that metal by about 40 meV per Y atom), rhombohedral Bi and trigonal Se.", "Our list of phases has no other structure of this formula, so none was compared."], "structure": {"cell": {"a": 7.605, "b": 13.168, "c": 7.603, "beta": 109.45}, "sites": [["Y", "4i", 0.2574, 0, 0.7498], ["Y", "8j", 0.2441, 0.3372, 0.7447], ["Bi", "2a", 0, 0, 0], ["Bi", "4g", 0, 0.3301, 0], ["Bi", "4h", 0, 0.166, 0.5], ["Se", "2d", 0, 0.5, 0.5]], "relaxed_in": "r²SCAN+rVV10", "before_relaxation": {"source": "a calculated one from the Alexandria database", "space_group": "C2/m", "cell": {"a": 7.664, "b": 13.249, "c": 7.656, "beta": 109.47}, "sites": [["Y", "4i", 0.2597, 0, 0.7501], ["Y", "8j", 0.2423, 0.3382, 0.7429], ["Bi", "2a", 0, 0, 0], ["Bi", "4g", 0, 0.3288, 0], ["Bi", "4h", 0, 0.1655, 0.5], ["Se", "2d", 0, 0.5, 0.5]]}}, "values": {"formation_energy_eV_per_atom": -1.286, "energy_above_hull_meV_per_atom": 5, "cohesive_energy_eV_per_atom": 4.74, "band_gap_eV": 0.0, "states_at_fermi_level_per_eV_per_atom": 0.2, "unenhanced_sommerfeld_coefficient_mJ_per_K2_per_mol_of_atoms": 0.48, "density_g_per_cm3": 7.67, "volume_Å3_per_atom": 29.91, "magnetic_order": "none", "formation_energy_with_spin_orbit_eV_per_atom": -1.268, "band_gap_with_spin_orbit_eV": 0.0, "states_at_fermi_level_with_spin_orbit_per_eV_per_atom": 0.22, "dimensions_of_bonding": 3, "is_polar": false, "nearest_neighbours_Å": {"Y–Se": 3.03, "Y–Bi": 3.1}, "neighbours": {"Y1": "1 Se at 3.06 Å and 5 Bi (2 at 3.11, 2 at 3.12 and 1 at 3.15 Å)", "Y2": "1 Se at 3.03 Å and 5 Bi (2 at 3.10, 2 at 3.11 and 1 at 3.15 Å)", "Bi1": "6 Y (4 at 3.10 and 2 at 3.15 Å) [octahedron]", "Bi2": "6 Y (2 at 3.10, 2 at 3.11 and 2 at 3.15 Å) [octahedron]", "Bi3": "6 Y (4 at 3.11 and 2 at 3.12 Å) [octahedron]", "Se": "6 Y (4 at 3.03 and 2 at 3.06 Å) [SeY₆ octahedron]"}, "lowest_mixture_of_other_formulas": [{"formula": "YBi", "space_group": "Fm-3m", "share_of_atoms": 0.833, "formation_energy_eV_per_atom": -1.141, "structure_is_from": "the Materials Project"}, {"formula": "YSe", "space_group": "Fm-3m", "share_of_atoms": 0.167, "formation_energy_eV_per_atom": -2.041, "structure_is_from": "the Materials Project"}], "energy_above_that_mixture_meV_per_atom": 5}, "notes_on_the_results": {"notes": ["The relaxed crystal is itself among the listed phases, one from Alexandria.", "No lower state came from starting with parallel spins."], "on_the_method": {"known_error": "On compounds with a large volume per atom in our tests, it missed measured formation enthalpies by 0.06 eV per atom and volumes by 1.7% on average. Its competing phases and elements may have used any of our builds. Put on one zero, their energies agreed within 0.13 meV per atom in nine of ten, but about one magnetic run in fifty ended in another state."}}, "run_times": {"relaxation_and_ground_state": ["The learned potential PET-MAD, first guess at the structure, which DFT may not use (12 atoms): 15 s on 4 vCPUs (AMD EPYC).", "Our DFT code, r²SCAN+rVV10 single point (12 atoms, 3×3×3 k-mesh, spin-polarised): 14 s on 4 vCPUs (AMD EPYC).", "Our DFT code, r²SCAN+rVV10 single point, 4 runs (12 atoms): from 5 s (96 k-points, light settings) to 14 s (256 k-points) on 16 vCPUs (AMD EPYC), summing to 39 s.", "Our DFT code, r²SCAN+rVV10 relaxation (12 atoms, 5×5×5 k-mesh, 5 steps): 14 s on 16 vCPUs (AMD EPYC).", "Our DFT code, r²SCAN+rVV10 single point with band energies (12 atoms, 5×5×5 k-mesh, bands at 189 k-points): 20 s on 16 vCPUs (AMD EPYC).", "Our DFT code, r²SCAN+rVV10 single point with density of states (12 atoms, 63 k-points, 504-point k-mesh for the density of states): 17 s on 16 vCPUs (AMD EPYC).", "Our DFT code, r²SCAN+rVV10+SOC single point with density of states (12 atoms, 63 k-points, 504-point k-mesh for the density of states): 61 s on 16 vCPUs (AMD EPYC).", "Together these used 42 vCPU-minutes."]}}